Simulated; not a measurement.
{"formula": "HfRh2Pd", "space_group": "P4/mmm", "property": "electric field gradients and quadrupole couplings", "method": {"name": "r²SCAN", "program": "our DFT code", "known_error": "In our tests on 74 crystals, 83 quadrupole couplings of various elements lay typically 10% from the measured ones, and within 25% four times in five, though small ones can be far off."}, "notes": ["The gradients are for atoms at rest. Vzz is the tensor's principal value of largest size. A coupling is the size of eQVzz/h, for the isotope's tabulated quadrupole moment Q (Stone, IAEA, INDC(NDS)-0833, 2021).", "Spin–orbit coupling is left out, which can move the gradients at and beside Hf. In our tests it moved some heavy elements' by next to nothing, and Bi's in Bi₂Se₃ by over half.", "The gradient at Pd is what is left of large parts that cancel. In our repeats of gradients over 0.3 × 10²¹ V/m² that passed our other checks, our DFT code's and VASP's sizes differed by over a quarter at 3 of 36 sites of Pd and 12 of 55 of Pt."], "caution": "Some of these results are doubtful; see the notes after them.", "values": {"sites": {"Hf": {"Vzz_1e21_V_per_m2": -2.05, "asymmetry": 0.0, "Vzz_axis": "along c", "isotope": "177Hf", "quadrupole_coupling_size_MHz": 167, "highest_NQR_line_MHz": 35.7}, "Rh": {"Vzz_1e21_V_per_m2": -4.25, "asymmetry": 0.27}, "Pd": {"Vzz_1e21_V_per_m2": -4.3, "asymmetry": 0.0, "isotope": "105Pd", "quadrupole_coupling_size_MHz": 68.7, "highest_NQR_line_MHz": 20.6}}}, "structure": {"cell": {"a": 3.977, "c": 3.854}, "sites": [["Hf", "1a", 0, 0, 0], ["Rh", "2e", 0, 0.5, 0.5], ["Pd", "1c", 0.5, 0.5, 0]], "relaxed_in": "r²SCAN", "starting_structure": "a calculated one from the Alexandria database"}, "ground_state": {"method": "r²SCAN", "program": "our DFT code", "energy_above_hull_meV_per_atom": 41, "magnetic_order": "none"}, "notes_on_the_results": {"notes": ["At Rh and Pd, a coarser mesh of k-points may change the gradient by up to a quarter, or by 0.04 × 10²¹ V/m² where it is small."]}, "run_times": {"this_property": ["Our DFT code, r²SCAN single point with electric field gradients (4 atoms, 15,680 k-points): 21 s on 16 vCPUs (AMD EPYC).", "Our DFT code, r²SCAN single point with electric field gradients (4 atoms, 6,300 k-points): 32 s on 4 vCPUs (Intel Xeon).", "Together these used 7.7 vCPU-minutes."]}}